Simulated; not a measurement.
{"formula": "Cs3CaMg2Cl9", "space_group": "P-3m1", "property": "relaxed structure and formation energy", "method": {"name": "r²SCAN+rVV10", "program": "dft"}, "notes": ["A learned potential took the relaxation's first steps, and DFT finished it. No distortion of lower symmetry was looked for, except any that an order of spins or orbitals brings, so the crystal may be unstable against one.", "The hull is built from a list of measured and predicted phases of these elements, in the same method. Most of those were relaxed by a learned potential and then loosely by DFT, which in a few left the potential's cell as it was.", "A label such as Cs1 counts that element's sites, in the structure's order.", "The formation energy is relative to bcc Cs, fcc Ca, hcp Mg and Cl₂ molecules.", "Our list of phases has no other structure of this formula, so none was compared.", "The gap of a halide in r²SCAN+rVV10 is typically 25 to 35% too narrow, by our tests."], "values": {"formation_energy_eV_per_atom": -2.461, "energy_above_hull_meV_per_atom": 6, "cohesive_energy_eV_per_atom": 3.79, "band_gap_eV": 5.77, "gap_is_direct": false, "least_direct_gap_eV": 5.9, "density_g_per_cm3": 3.28, "volume_Å3_per_atom": 27.2, "magnetic_order": "none", "dimensions_of_bonding": 3, "is_polar": false, "nearest_neighbours_Å": {"Mg–Cl": 2.49, "Ca–Cl": 2.69, "Cs–Cl": 3.62}, "neighbours": {"Cs1": "12 Cl (6 at 3.62 and 6 at 3.63 Å) [CsCl₁₂ cuboctahedron]", "Cs2": "12 Cl (3 at 3.63, 6 at 3.64 and 3 at 3.67 Å) [CsCl₁₂ cuboctahedron]", "Ca": "6 Cl at 2.69 Å [CaCl₆ octahedron]", "Mg": "6 Cl (3 at 2.49 and 3 at 2.53 Å) [MgCl₆ octahedron]", "Cl1": "2 Mg at 2.53 Å (180° apart) and 4 Cs at 3.63 Å", "Cl2": "1 Mg at 2.49 Å, 1 Ca at 2.69 Å and 4 Cs (1 at 3.62, 2 at 3.64 and 1 at 3.67 Å)"}, "lowest_mixture_of_other_formulas": [{"formula": "Cs2CaMgCl6", "space_group": "Fm-3m", "share_of_atoms": 0.667, "formation_energy_eV_per_atom": -2.524, "structure_is_from": "Alexandria"}, {"formula": "CsMgCl3", "space_group": "P6_3/mmc", "share_of_atoms": 0.333, "formation_energy_eV_per_atom": -2.352, "structure_is_from": "the Materials Project"}], "energy_above_that_mixture_meV_per_atom": 6}, "structure": {"cell": {"a": 7.268, "c": 8.917}, "sites": [["Cs", "1a", 0, 0, 0], ["Cs", "2d", "1/3", "2/3", 0.3321], ["Ca", "1b", 0, 0, 0.5], ["Mg", "2d", "1/3", "2/3", 0.8411], ["Cl", "3e", 0.5, 0, 0], ["Cl", "6i", 0.1732, 0.8268, 0.6764]], "relaxed_in": "r²SCAN+rVV10", "before_relaxation": {"source": "a calculated one from the Alexandria database", "space_group": "P-3m1", "cell": {"a": 7.402, "c": 9.081}, "sites": [["Cs", "1a", 0, 0, 0], ["Cs", "2d", "1/3", "2/3", 0.3309], ["Ca", "1b", 0, 0, 0.5], ["Mg", "2d", "1/3", "2/3", 0.84], ["Cl", "3e", 0.5, 0, 0], ["Cl", "6i", 0.1731, 0.8269, 0.6764]]}}, "notes_on_the_results": {"notes": ["Through its 6 Cl, Ca shares corners with 6 Mg. Through its 6 Cl, Mg shares corners with 3 Ca and 3 Mg (Mg–Cl–Mg 180°). That count leaves out Cs.", "No moments survive from a start with parallel spins.", "The band gap is indirect, from A to Γ. The least direct gap lies at Γ."], "on_the_method": {"known_error": "On compounds with a large volume per atom in our tests, it missed measured formation enthalpies by 0.06 eV per atom and volumes by 1.7% on average. Its competing phases and elements may have used any of our builds. Put on one zero, their energies agreed within 0.13 meV per atom in nine of ten, but about one magnetic run in fifty ended in another state."}}, "run_times": {"relaxation_and_ground_state": ["The learned potential PET-MAD, first guess at the structure, which DFT may not use (15 atoms): 9 s on 4 vCPUs (Intel Xeon).", "r²SCAN+rVV10 single point, 2 runs (15 atoms): 17 s (36 k-points, spin-polarised) and 21 s (5×5×5 k-mesh) on 4 vCPUs (Intel Xeon).", "r²SCAN+rVV10 relaxation (15 atoms, 36 k-points, 5 steps): 15 s on 16 vCPUs (Intel Xeon).", "r²SCAN+rVV10 single point with band energies (15 atoms, 36 k-points, bands at 25 k-points): 8 s on 16 vCPUs (Intel Xeon).", "r²SCAN+rVV10 single point with band energies (15 atoms, 36 k-points, bands at 6 k-points): 17 s on 4 vCPUs (Intel Xeon).", "Together these used 10 vCPU-minutes."]}}